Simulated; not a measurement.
{"formula": "NbRhGe", "space_group": "F-43m", "property": "point defect", "of": {"defect": "Sb on Ge's site"}, "method": {"name": "DD-RSH-CAM supercell at one k-point, with the atoms held where r²SCAN left them after a search in PBEsol, and corrected for its size", "program": "VASP 6.6.1, with our DFT code for the band gap and the permittivities, and pydefect 0.10.1 for the correction", "known_error": "Seventeen donors' levels were 0.19 eV from measured ones on average, but the six deeper than 0.1 eV were 0.4 off and the worst 1.7."}, "notes": ["Charges from +1 to −1 were calculated, in a supercell of 48 atoms whose images lie 10.3 Å apart. There, at one mean-value k-point, away from Γ, VASP relaxed ten defect structures with PBEsol, and then, with r²SCAN, the best at each charge that the defect held. A relaxation stops, often at its first step in the second functional, once it is predicted to gain under 4 meV more in the first or 8 meV in the second, and that gain is counted. One that runs out of steps may have up to 50 meV left. The size correction (after Kumagai and Oba) uses a static permittivity of 29.", "Only the nearest neighbours are listed, so longer bonds may be left out.", "A shallow level's depth isn't the hybrid's own, since the model takes its mass and permittivity from the study in r²SCAN.", "The remaining notes are on the crystal's structure and ground state.", "In an intermetallic compound, boride, carbide or silicide of a transition metal, the gap in r²SCAN can be too wide as well as too narrow."], "caution": "Some of these results are doubtful; see the notes after them.", "structure": {"cell": {"a": 5.94}, "sites": [["Nb", "4a", 0, 0, 0], ["Rh", "4c", 0.25, 0.25, 0.25], ["Ge", "4b", 0.5, 0.5, 0.5]], "relaxed_in": "r²SCAN", "starting_structure": "a guess, made by putting other elements into a known structure and scaling its cell"}, "values": {"host_band_gap_eV": 1.06, "stable_charges": [1, 0], "further_charges_may_be_stable": true, "transition_levels": [{"charges": "+1/0", "above_valence_band_eV": 1.06, "below_conduction_band_eV": 0.0, "kind": "shallow donor"}]}, "ground_state": {"method": "r²SCAN", "program": "our DFT code", "energy_above_hull_meV_per_atom": 7, "magnetic_order": "none"}, "notes_on_the_results": {"notes": ["VASP then ran DD-RSH-CAM on two of the defect's structures and on the perfect cell, with the atoms held. Those are the states that were stable in r²SCAN or might become so, and the hybrid hasn't tested any other charge. The valence-band top is the perfect cell's highest level, moved by r²SCAN's step from its k-point to the true top, and the gap of 1.1 eV is DD-RSH-CAM's by our DFT code. DD-RSH-CAM's share of exact exchange falls from 100% at short range to 5% at long range, which is the inverse of the crystal's electronic permittivity, and is half way between at 0.3 Å. Where a band edge is made of d levels whose shell isn't full, DD-RSH-CAM's gap can be far too wide: by 1 to 3 eV in the monoxides from MnO to NiO (Liu et al., 2020, J. Phys.: Condens. Matter 32, 015502). In our tests it is 0.7 eV too wide in TiO₂, whose shell is empty, and in LiCoO₂, whose cobalt has no moment, it is 6.5 eV where HSE06 gives 4.2.", "As the Fermi level rises through the gap, the defect's charge goes from +1 to 0. (+1/0) is shallow: no deeper state of its electron was found, and a hydrogen-like model with a calculated band mass of 0.24 free-electron masses binds it by under 0.01 eV. No negative state was found to be stable in the gap.", "Counting from the valence-band top, the study from r²SCAN's energies, in HSE06's gap of 1.3 eV, has (+1/0) shallow, under 0.01 eV from the conduction-band bottom by a hydrogen-like model.", "At a charge of +1, it has 4 Rh at 2.61 Å and 6 Nb at 3.02 Å, where Ge had 4 Rh at 2.57 Å and 6 Nb at 2.97 Å.", "In DD-RSH-CAM some of the charge is in a band at a charge of 0, so that state is left out.", "This method can miss carriers that trap themselves on low-spin Co in its oxides, so it may miss one on Rh here, and a shallow level may in truth be deep. At a charge of −1 the extra electrons spread widely from each of the search's usual starting structures that settled in PBEsol, whose conduction band lies too low. So four distorted starting structures were relaxed again at a k-point where that band lies 0.58 eV higher. None gave a settled structure with those electrons localised in the gap. A DX centre isn't ruled out.", "These further numbers aren't settled. A state at a charge of 0 isn't counted, since some of the charge is in a band. If it is counted, then by DD-RSH-CAM's own states, at +1 and 0, (+1/0) lies 0.09 eV inside the conduction band. The energy of so spread an electron depends on the cell. At its one k-point, the perfect crystal's lowest empty level lies 0.30 eV above the conduction-band bottom, and the electron gains up to 0.10 eV by exchange with itself.", "The remaining notes are on the crystal's structure and ground state.", "The crystal lies 7 meV per atom above another structure of this formula, one from the Materials Project in space group Pnma."]}, "run_times": {"this_property": ["Our DFT code, r²SCAN DFPT permittivity and Born charges with their ground state (3 atoms, 432 k-points, 1,024-point k-mesh for the density and further k-points of its own for the field's response): 26 s on 4 vCPUs (AMD EPYC).", "Our DFT code, RPA@r²SCAN dielectric matrix at one q-point with its ground state (3 atoms, 2×2×2 k-mesh, 470 empty bands, 150 eV screening cutoff): 3 s on 4 vCPUs (AMD EPYC).", "Our DFT code, DD-RSH-CAM single point (3 atoms, 7×7×7 k-mesh): 16 s on 16 vCPUs (Intel Xeon).", "Our DFT code, DD-RSH-CAM's screened stand-in single point with band energies (3 atoms, 7×7×7 k-mesh, bands at 3 k-points): 36 s on 16 vCPUs (Intel Xeon).", "Our DFT code, r²SCAN single point (3 atoms, 6×6×6 k-mesh): 5 s on 4 vCPUs (Intel Xeon).", "Our DFT code, HSE06 single point with band energies (3 atoms, 7×7×7 k-mesh, bands at 3 k-points): 23 s on 16 vCPUs (Intel Xeon).", "Our DFT code, r²SCAN single point with band energies (3 atoms, 7×7×7 k-mesh, bands at 4 k-points): 6 s on 4 vCPUs (Intel Xeon).", "Our DFT code, r²SCAN DFPT Γ-point phonons, permittivity and Born charges with their ground state (3 atoms, 432 k-points, 1,024-point k-mesh for the density and further k-points of its own for the field's response): 32 s on 4 vCPUs (Intel Xeon).", "pydefect, finite-size charge corrections, 10 runs: 2 to 3 s each on 4 vCPUs (AMD EPYC), summing to 21 s.", "Its runs, timed or not, include those on the perfect crystal, and the semilocal search for the defect's structures."]}}